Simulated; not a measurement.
{"formula": "Zr3Cu2Si4", "space_group": "C2/m", "property": "relaxed structure and formation energy", "method": {"name": "r²SCAN", "program": "dft", "known_error": "On alloys and other crystals with few anions or none in our tests, it missed measured formation enthalpies by 0.05 eV per atom and volumes by 1.5% on average. Its competing phases and elements may have used any of our builds. Put on one zero, their energies agreed within 0.13 meV per atom in nine of ten, but about one magnetic run in fifty ended in another state."}, "notes": ["A learned potential took the relaxation's first steps, and DFT finished it. No distortion of lower symmetry was looked for, except any that an order of spins or orbitals brings, so the crystal may be unstable against one.", "The hull is built from a list of measured and predicted phases of these elements, in the same method. Most of those were relaxed by a learned potential and then loosely by DFT, which in a few left the potential's cell as it was.", "In our tests the cohesive energies of 22 transition metals missed by 0.4 eV per atom on average, and a compound carries its elements' errors in proportion.", "The states at the Fermi level are averaged over about 0.1 eV.", "A label such as Zr1 counts that element's sites, in the structure's order.", "The formation energy is relative to ω-Zr (lower in r²SCAN than its usual form), fcc Cu and diamond Si.", "Our list of phases has no other structure of this formula, so none was compared."], "values": {"formation_energy_eV_per_atom": -0.678, "energy_above_hull_meV_per_atom": 36, "cohesive_energy_eV_per_atom": 5.51, "band_gap_eV": 0.0, "states_at_fermi_level_per_eV_per_atom": 0.21, "unenhanced_sommerfeld_coefficient_mJ_per_K2_per_mol_of_atoms": 0.5, "density_g_per_cm3": 6.01, "volume_Å3_per_atom": 15.75, "magnetic_order": "none", "dimensions_of_bonding": 3, "is_polar": false, "nearest_neighbours_Å": {"Cu–Si": 2.27, "Zr–Si": 2.7}, "neighbours": {"Zr1": "8 Si (4 at 2.84, 2 at 3.01 and 2 at 3.03 Å), 4 Cu at 3.26 Å and 6 Zr (4 at 3.56 and 2 at 3.72 Å)", "Zr2": "7 Si (1 at 2.70, 4 at 2.78 and 2 at 2.87 Å), 4 Cu (2 at 2.87, 1 at 2.90 and 1 at 3.02 Å) and 4 Zr (1 at 3.22, 2 at 3.56 and 1 at 3.72 Å) [1 more Si at 3.27 Å]", "Cu": "4 Si (1 at 2.27, 2 at 2.29 and 1 at 2.51 Å), 6 Zr at 2.87 to 3.26 Å and 2 Cu at 3.16 Å", "Si1": "3 Cu (2 at 2.29 and 1 at 2.51 Å), 1 Si at 2.54 Å and 5 Zr (2 at 2.78, 2 at 2.87 and 1 at 3.03 Å)", "Si2": "1 Cu at 2.27 Å, 2 Si at 2.38 Å and 6 Zr at 2.70 to 3.01 Å"}, "lowest_mixture_of_other_formulas": [{"formula": "ZrCu2Si2", "space_group": "I4/mmm", "share_of_atoms": 0.556, "formation_energy_eV_per_atom": -0.5, "structure_is_from": "Alexandria"}, {"formula": "ZrSi", "space_group": "Cmcm", "share_of_atoms": 0.444, "formation_energy_eV_per_atom": -0.98, "structure_is_from": "the Materials Project"}], "energy_above_that_mixture_meV_per_atom": 36}, "structure": {"cell": {"a": 9.966, "b": 3.886, "c": 7.761, "beta": 109.39}, "sites": [["Zr", "2a", 0, 0, 0], ["Zr", "4i", 0.3774, 0, 0.3029], ["Cu", "4i", 0.3245, 0, 0.6642], ["Si", "4i", 0.0882, 0, 0.4134], ["Si", "4i", 0.2813, 0, 0.9337]], "relaxed_in": "r²SCAN", "before_relaxation": {"source": "a calculated one from the Alexandria database", "space_group": "C2/m", "cell": {"a": 10.046, "b": 3.904, "c": 7.81, "beta": 109.67}, "sites": [["Zr", "2a", 0, 0, 0], ["Zr", "4i", 0.3779, 0, 0.3029], ["Cu", "4i", 0.323, 0, 0.6622], ["Si", "4i", 0.0869, 0, 0.4127], ["Si", "4i", 0.2818, 0, 0.9336]]}}, "notes_on_the_results": {"notes": ["The relaxed crystal is itself among the listed phases, one from Alexandria.", "No lower state came from starting with parallel spins.", "It has no gap, as the valence and conduction bands overlap, by at least 0.47 eV."]}, "run_times": {"relaxation_and_ground_state": ["The learned potential PET-MAD, first guess at the structure, which DFT may not use (9 atoms): 11 s on 4 vCPUs (Intel Xeon).", "r²SCAN single point, 2 runs (9 atoms): 12 s (72 k-points, spin-polarised) and 13 s (240 k-points, light settings) on 4 vCPUs (Intel Xeon).", "r²SCAN single point, 3 runs (9 atoms): from 5 s (240 k-points, spin-polarised, light settings) to 14 s (750 k-points) on 16 vCPUs, summing to 33 s.", "r²SCAN relaxation (9 atoms, 288 k-points, 7 steps): 22 s on 16 vCPUs (Intel Xeon).", "r²SCAN single point with band energies, 3 runs (9 atoms, 375 k-points): from 6 s (bands at 67 k-points) to 14 s (bands at 1,566 k-points) on 16 vCPUs, summing to 31 s.", "r²SCAN single point with band energies (9 atoms, 375 k-points, bands at 26 k-points): 28 s on 4 vCPUs (Intel Xeon).", "Together these used 27 vCPU-minutes."]}}